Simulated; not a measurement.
{"formula": "YPu3N4", "space_group": "Cmmm", "property": "band gap", "method": {"name": "HSE06, without phonons or spin–orbit coupling", "program": "dft", "known_error": "In our tests HSE06 left no gap in two magnets that are measured to have one of about 1 eV or more."}, "notes": ["The calculation keeps the crystal's symmetry, so it could miss a gap that needs orbitals or charges to order, or atoms to pair.", "The remaining notes are on the crystal's structure and ground state.", "A partly filled 5f shell has several states in r²SCAN, and a calculation can end in one that is up to 0.1 eV per atom above the lowest, with another gap and another ranking of the magnetic orders. In our tests, r²SCAN's volumes for metals with moments on plutonium ran from 6% too small to 10% too large.", "The ground state's moments on plutonium are the spins alone, without the orbital moments that spin–orbit coupling brings. The real moments on plutonium, and their order, may be quite different, and in many such metals they vanish.", "DFT can miss strong correlation in the 5f bands of plutonium, so the real states at the Fermi level may be quite different.", "r²SCAN can give a metal moments that are too large, or that the real one lacks, and can choose the wrong order."], "caution": "Some of these results are doubtful; see the notes after them.", "structure": {"cell": {"a": 6.989, "b": 9.91, "c": 3.495}, "sites": [["Y", "2a", 0, 0, 0], ["Pu", "2b", 0.5, 0, 0], ["Pu", "4f", 0.25, 0.25, 0.5], ["N", "4h", 0.2476, 0, 0.5], ["N", "4i", 0, 0.2494, 0]], "relaxed_in": "r²SCAN", "starting_structure": "a calculated one from the Alexandria database"}, "values": {"band_gap_eV": 0.0}, "ground_state": {"method": "r²SCAN", "program": "dft", "energy_above_hull_meV_per_atom": 0, "band_gap_eV": 0.0, "band_gap_with_spin_orbit_eV": 0.0, "magnetic_order": "ferromagnetic"}, "notes_on_the_results": {"notes": ["Neither spin has a gap at the Fermi level in HSE06.", "HSE06's state is the lower of two that were found with the d or f orbitals filled differently, by 73 meV per atom.", "The remaining notes are on the crystal's structure and ground state.", "Spin–orbit coupling takes the ground state's density of states at the Fermi level from 0.45 to 0.56 per eV per atom."]}, "run_times": {"this_property": ["HSE06 single point with band energies, 2 runs (8 atoms, 128 k-points, bands at 7 k-points, spin-polarised): 4.9 to 7.8 min each on 16 vCPUs (Intel Xeon).", "PBEsol+U single point, 3 runs (8 atoms, 45 k-points, spin-polarised): 11 to 14 s each on 4 vCPUs (Intel Xeon), summing to 38 s.", "PBEsol+U search for the lowest filling of the orbitals (8 atoms, 45 k-points, spin-polarised, light settings): 2.5 min on 4 vCPUs (Intel Xeon).", "HSE06 single point with band energies, with its SCF unconverged, 4 runs (8 atoms, 128 k-points, bands at 7 k-points, spin-polarised): 81 s to 2.2 min each on 16 vCPUs (Intel Xeon), summing to 7.2 min.", "Together these used 5.5 vCPU-hours."]}}